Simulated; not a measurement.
{"formula": "RbPbF3", "space_group": "Pm-3m", "property": "electronic permittivity and Born charges", "method": {"name": "HSE06 perturbation theory, with the ions held, on the structure from r²SCAN", "program": "dft", "known_error": "In our tests of HSE06 on 19 crystals without moments, the electronic permittivity was typically 2% from the measured one, and at worst 35% too low."}, "notes": ["The indices and the reflectance, at normal incidence, hold well below the gap and above the vibrations, and the polarisability is by Clausius and Mossotti's relation.", "Tensors have x along a and y in the plane of a and b, and a Born tensor is that of the atom at its site's listed position, with a row for each direction of the field.", "The values leave out spin–orbit coupling.", "The remaining notes are on the crystal's structure and ground state.", "A real form can lie above another if it is made at high pressure or temperature. DFT can also misrank two forms, as r²SCAN puts rutile above anatase, and hcp Co above bcc.", "Without spin–orbit coupling, the gap in r²SCAN of a halide of Tl or Pb is typically about 10% too narrow.", "With spin–orbit coupling a gap in r²SCAN is usually too narrow, so it needn't be nearer the real one than the gap without."], "caution": "Some of these results are doubtful; see the notes after them.", "structure": {"cell": {"a": 4.797}, "sites": [["Rb", "1a", 0, 0, 0], ["Pb", "1b", 0.5, 0.5, 0.5], ["F", "3c", 0, 0.5, 0.5]], "relaxed_in": "r²SCAN", "starting_structure": "a calculated one from the Materials Project"}, "values": {"electronic_permittivity": 2.57, "refractive_index": 1.6, "principal_refractive_indices": [1.604, 1.604, 1.604], "birefringence": 0.0, "reflectance_below_the_gap": 0.054, "electronic_polarisability_Å3_per_formula_unit": 9.06, "electronic_permittivity_tensor": [[2.57, 0, 0], [0, 2.57, 0], [0, 0, 2.57]], "born_charges_e": [{"site": "Rb", "mean": 1.24}, {"site": "Pb", "mean": 3.19}, {"site": "F", "mean": -1.48, "tensor": [[-3.13, 0, 0], [0, -0.65, 0], [0, 0, -0.65]]}]}, "ground_state": {"method": "r²SCAN", "program": "dft", "energy_above_hull_meV_per_atom": 68, "magnetic_order": "none"}, "notes_on_the_results": {"notes": ["The structure's stability wasn't tested in HSE06. In r²SCAN a vibration at Γ is imaginary, at 93i cm⁻¹.", "The remaining notes are on the crystal's structure and ground state.", "The crystal lies 68 meV per atom above another structure of this formula, one built by analogy with a form of CsSnF₃, in space group Pnma."]}, "run_times": {"this_property": ["HSE06 single point (5 atoms, 3×3×3 k-mesh): 4 s on 16 vCPUs (AMD EPYC).", "HSE06 DFPT permittivity and Born charges with their ground state (5 atoms, 3×3×3 k-mesh, 6×6×6 k-mesh for the field's response in a reduced basis, 8×8×8 k-mesh for the sum of the electric susceptibility, 3×3×3 k-mesh for the exact exchange in that response): 90 s on 16 vCPUs (AMD EPYC).", "Together these used 25 vCPU-minutes."]}}